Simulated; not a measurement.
{"formula": "C12H16Cl2CuN4O2", "space_group": "P-1", "property": "refractive index and optical absorption", "method": {"name": "r²SCAN+rVV10 by independent particles, moved to HSE06's gap, without excitons, local fields, phonons or spin–orbit coupling", "program": "dft", "known_error": "We have no test on magnets, and in our tests on 54 other crystals with direct gaps over 1.2 eV, it missed the refractive index measured below the gap by 3% on average."}, "notes": ["The onsets share the error of HSE06's gap. In our tests on nine magnetic oxides of copper, HSE06's gap was always wider than the measured one, by 1.4 eV on average.", "The remaining notes are on the crystal's structure and ground state.", "r²SCAN binds monovalent Cu in halides too weakly against divalent Cu and the metal, by 0.3 to 0.5 eV for each Cu atom in our tests against measurement. So it makes the real CuCl, CuBr and CuI unstable, and halides with less Cu too stable.", "Without a U, the gap in r²SCAN+rVV10 of a compound with moments on an open d shell can be several times too narrow.", "r²SCAN+rVV10 can choose the wrong magnetic order, or give one to a crystal that really has none."], "caution": "Some of these results are doubtful; see the notes after them.", "structure": {"cell": {"a": 3.726, "b": 7.878, "c": 12.184, "alpha": 89.2, "beta": 85.2, "gamma": 86.1}, "sites": [["N", "2i", 0.0066, 0.1667, 0.8741], ["N", "2i", 0.0591, 0.6016, 0.2979], ["H", "2i", 0.0926, 0.5771, 0.8102], ["H", "2i", 0.0798, 0.6266, 0.5101], ["H", "2i", 0.1389, 1.015, 0.2315], ["H", "2i", 0.1504, 0.3671, 0.966], ["H", "2i", 0.2131, 0.8755, 0.6193], ["H", "2i", 0.3459, 0.1281, 0.4456], ["H", "2i", 0.5247, 0.7017, 0.6428], ["H", "2i", 0.4736, 0.3879, 0.5527], ["Cu", "1a", 0, 0, 0], ["C", "2i", 0.0392, 0.4447, 0.8001], ["C", "2i", 0.0717, 0.331, 0.8867], ["C", "2i", 0.0835, 0.8831, 0.2225], ["C", "2i", 0.1181, 0.7641, 0.3086], ["C", "2i", 0.3131, 0.699, 0.4856], ["C", "2i", 0.4337, 0.793, 0.581], ["O", "2i", 0.2177, 0.8237, 0.4026], ["Cl", "2i", 0.4279, 0.8233, 0.905]], "relaxed_in": "r²SCAN+rVV10", "starting_structure": "a measured one from the Crystallography Open Database"}, "values": {"refractive_index_at_long_wavelengths": 1.73, "electronic_permittivity": 2.99, "refractive_index_at_589_nm": 1.76, "refractive_index_at_589_nm_by_polarisation": {"at 17° from a": 1.61, "at 33° from b": 1.81, "at 34° from c": 1.87}, "birefringence_at_long_wavelengths": 0.239, "birefringence_at_589_nm": 0.257, "abbe_number": 28, "onset_of_direct_absorption_at_1_per_μm_eV": 3.36, "onset_above_band_gap_eV": 0.0, "onset_of_direct_absorption_at_10_per_μm_eV": 4.84, "direct_absorption_at_589_nm_per_μm": 0, "efficiency_of_an_ideal_solar_cell_0.5_μm_thick_by_direct_absorption_percent": 0.9}, "ground_state": {"method": "r²SCAN+rVV10", "program": "dft", "energy_above_hull_meV_per_atom": 253, "magnetic_order": "antiferromagnetic"}, "notes_on_the_results": {"notes": ["Every transition is moved up by 1.82 eV, which makes the least direct gap 3.36 eV, as in HSE06. That is also its band gap.", "The transition across r²SCAN+rVV10's least direct gap is forbidden or nearly so: its Kane energy 2|p|²/m is under 0.01 eV. The first transition at that point whose mean Kane energy is 1 eV or more lies 1.89 eV higher.", "Some polarisation reaches 1 per μm at 3.36 eV, and each has done so by 4.04 eV. But they don't all reach it at once until 4.60 eV.", "Up to 10 eV, the mean ε₂, smoothed by 0.1 eV, has peaks of 3.6 at 5.5 eV, 4.4 at 6.9 eV, 1.2 at 8.1 eV and 2.5 at 9.5 eV.", "The shift exceeds the gap that it corrects, so the strength of the absorption near the edge is uncertain. Where that absorption is strong, the index is uncertain too, even at long wavelengths. In a magnet one shift for all transitions is crude, and those within an ion's own shell, which colour many such crystals, are missing. Local fields, which are strong in a molecule or a molecular ion, would lower the index most along its bonds, and can halve the birefringence, though they hardly changed a carbonate's."]}, "run_times": {"this_property": ["HSE06 single point with band energies (74 atoms, 12 k-points, bands at 6 k-points, spin-polarised): 51 s on 32 vCPUs (AMD EPYC).", "r²SCAN+rVV10 single point with independent-particle optics (74 atoms, 72 k-points, 36-point k-mesh for the optics, 304 bands, k·p interpolation between the k-points, spin-polarised): 2.4 min on 16 vCPUs (AMD EPYC).", "r²SCAN+rVV10 single point with independent-particle optics (74 atoms, 72 k-points, 1 k-point for the optics, 95 empty bands, spin-polarised): 2.1 min on 16 vCPUs (AMD EPYC).", "Together these used 99 vCPU-minutes."]}}